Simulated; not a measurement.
{"formula": "Ti2CuSi2", "space_group": "C2/m", "property": "Bader charges", "method": {"name": "r²SCAN, with Bader's analysis of the density", "program": "our DFT code", "known_error": "In our tests on over 100 crystals, our DFT code's and VASP's mean charges of an element differed by 0.01 e in the median, and by about 0.3 e at most, in perchlorates, where our DFT code's match a calculation with all the electrons."}, "notes": ["Sites are numbered by element in the order of the structure's list, and are given only where an element's atoms differ by 0.05 e or more.", "A Bader charge is not an oxidation state: in a salt it's usually smaller, and in an alloy it also counts how the atoms share the space.", "Our own script averages the atoms' charges, and gives any maximum of the density on a bond between two like atoms of a non-metal or metalloid to those atoms.", "Electrons between the atoms, as in an electride, count as an atom's unless the density has a maximum there."], "structure": {"cell": {"a": 9.541, "b": 3.693, "c": 9.046, "beta": 117.41}, "sites": [["Ti", "4i", 0.0102, 0, 0.1772], ["Ti", "4i", 0.1909, 0, 0.6033], ["Cu", "4i", 0.2907, 0, 0.1543], ["Si", "4i", 0.3612, 0, 0.9317], ["Si", "4i", 0.4678, 0, 0.6108]], "relaxed_in": "r²SCAN", "starting_structure": "a calculated one from the Alexandria database"}, "values": {"mean_charges_e": {"Ti": 1.31, "Cu": -0.76, "Si": -0.93}, "charges_of_unlike_sites_e": {"Si1": -0.61, "Si2": -1.25}, "mean_basin_volumes_Å3": {"Ti": 10.8, "Cu": 14.1, "Si": 17.6}}, "ground_state": {"method": "r²SCAN", "program": "our DFT code", "energy_above_hull_meV_per_atom": 33, "magnetic_order": "none"}, "run_times": {"this_property": ["Our DFT code, r²SCAN single point with Bader charges (10 atoms, 675 k-points): 18 s on 16 vCPUs (AMD EPYC)."]}}